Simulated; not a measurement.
{"formula": "Ta2CrMn8Al", "space_group": "Cm", "property": "magnetic ground state among collinear orders", "method": {"name": "r²SCAN", "program": "dft", "known_error": "On metals of V to Ni other than oxides and halides in our tests, it told rightly whether a magnet has a net moment or is an antiferromagnet in 82 of 96, made strong magnets' net moments 14% too large on average, and gave moments to 13 of 22 that have no magnetic order. Its competing phases and elements may have used any of our builds. Put on one zero, their energies agreed within 0.13 meV per atom in nine of ten, but about one magnetic run in fifty ended in another state."}, "notes": ["The moments are spins alone, and a site's is that within a sphere whose radius is about 0.4 of its atom's shortest bond.", "A label such as Ta2 counts that element's sites, in the structure's order.", "The values with spin–orbit coupling rest on a further run, with no atom moved and the spins started along c. All the others leave it out.", "r²SCAN puts the magnetic metals Cr, Fe and Co too low in energy beside many of their compounds, so one that has been made can seem unstable, most of all where that element is among its competing phases.", "Plain r²SCAN's moments in the antiferromagnetic metals that we tested were about right where the measured ones are large, but 1 to 2 μB too high where those are about 2 μB or less. Plain r²SCAN also gives moments, small or large, to many metals that have no magnetic order."], "caution": "Some of these results are doubtful; see the notes after them.", "structure": {"cell": {"a": 8.55, "b": 4.994, "c": 7.867, "beta": 90.43}, "sites": [["Ta", "2a", 0, 0, 0], ["Ta", "2a", 0.0156, 0, 0.3525], ["Cr", "2a", 0.3163, 0, 0.8647], ["Mn", "2a", 0.4974, 0, 0.1803], ["Mn", "2a", 0.6626, 0, 0.9284], ["Mn", "2a", 0.6787, 0, 0.4295], ["Mn", "2a", 0.8494, 0, 0.6883], ["Mn", "4b", 0.0819, 0.2476, 0.6724], ["Mn", "4b", 0.2594, 0.2483, 0.1772], ["Al", "2a", 0.3372, 0, 0.4934]], "relaxed_in": "r²SCAN", "starting_structure": "a calculated one, made by putting other elements into a structure from the Materials Project or the Crystallography Open Database and relaxing it with the learned potential PET-OMat"}, "values": {"magnetic_order": "antiferromagnetic", "kind_of_order_is_decided_in_this_method": true, "net_moment_μB_per_formula_unit": 0.0, "site_moments_μB": {"Ta2": [0.14, -0.14], "Ta1": [0.22, -0.22], "Cr": [3.13, -3.13], "Mn2": [2.73, -2.73], "Mn3": [2.68, -2.68], "Mn6": [2.67, -2.67], "Mn1": [2.78, -2.78], "Mn5": [2.94, -2.94], "Mn4": [2.94, -2.94]}, "with_spin_orbit": {"sizes_of_spin_moments_μB": {"Ta": 0.17, "Cr": 3.13, "Mn": {"from": 2.66, "to": 2.94}}}, "without_it_on_the_same_k_points": {"sizes_of_spin_moments_μB": {"Ta": 0.18, "Cr": 3.13, "Mn": {"from": 2.67, "to": 2.94}}}, "list_of_orders": [{"order": "the ground state's order (spins opposed in 2/3 of the Mn–Mn pairs at 2.38 Å, all at 2.46 Å, all at 2.47 Å, half at 2.52 Å, 2/3 of the Cr–Mn pairs at 2.85 Å and 1/3 at 2.88 Å)", "energy_meV_per_magnetic_atom": -118}, {"order": "spins opposed in 2/3 of the Mn–Mn pairs at 2.38 Å, all at 2.46 Å, all at 2.47 Å, 1/4 at 2.52 Å, 2/3 of the Cr–Mn pairs at 2.85 Å and 1/3 at 2.88 Å", "energy_meV_per_magnetic_atom": -113}, {"order": "spins opposed in 1/3 of the Mn–Mn pairs at 2.38 Å, all at 2.46 Å, all at 2.47 Å, half at 2.52 Å, all of the Cr–Mn pairs at 2.85 Å and none at 2.88 Å", "energy_meV_per_magnetic_atom": -96}, {"order": "spins opposed in none of the Mn–Mn pairs at 2.38 Å, all at 2.46 Å, all at 2.47 Å, half at 2.52 Å, none of the Cr–Mn pairs at 2.85 Å and all at 2.88 Å", "energy_meV_per_magnetic_atom": 0}]}, "ground_state": {"method": "r²SCAN", "program": "dft", "energy_above_hull_meV_per_atom": 103}, "notes_on_the_results": {"notes": ["By their coarse meshes of k-points, the list's energies can be several meV off.", "The crystal's relaxation began in space group P3m1 with 12 atoms in the primitive cell, and didn't keep that symmetry.", "Spins are opposed in all of the Mn4–Mn5 pairs at 2.35 Å and in all of the Mn1–Mn6 pairs at 2.38 Å.", "This is the lowest state found from 94 collinear starts. The list's distances and energies, per Cr or Mn atom, are from rougher runs with fewer k-points, on one structure from earlier in the search, far from the final one. With the two compared states relaxed and with the full k-points, this state lies 40 meV per Cr or Mn atom below the state that parallel spins led to. Some spins of a parallel start turned over by themselves, so there is no relaxed parallel state to compare with. The list leaves out further states, from −88 up."]}}